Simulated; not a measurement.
{"material": "amorphous Zr₂Al₂O₇", "defect": "interstitial Na", "method": "These results are calculated by density functional theory, in the hybrid HSE06 unless a key names another functional. The film is modelled by 6 periodic cells, with no surface, which were chosen from 8 for a low energy and a wide gap. First the learned potential PET-MAD-S 1.6 quenched them from the melt at about 60 K/ps, with springs to keep hot anions from pairing. r²SCAN then aged each by keeping whichever of over 100 local disturbances lowered it, and r²SCAN+rVV10 relaxed it to zero stress. Plain r²SCAN then relaxed its atoms once more. Each site is a random hollow of a cell. The film only relaxes about the defect, and isn't melted or annealed with it, so an impurity that was there during growth may be bonded otherwise. The search can move the defect by a bond or more, and to another place at each charge. Our plane-wave PAW DFT code relaxed each charge at fixed volume and spin, first in r²SCAN (500 eV) from distorted starts and from the neighbouring charges' structures, and then in HSE06 (450 eV) from the best of those, at Γ. Spin–orbit coupling and zero-point motion are left out. Charged cells have Kumagai and Oba's correction, and vertical levels that of Gake et al., both in our own code, with the film's dielectric constants from perturbation theory in r²SCAN, at Γ in one to three of its cells.", "known_error": "In our tests, mostly on vacancies, H and main-group guests in oxides and nitrides, a site's thermodynamic level in HSE06 moved by 0.05 eV in VASP at the same structures (root mean square), by 0.2 in a cell four times as large, and by 0.2 with 60% more starts, which moved a mean of six sites by 0.1. Most hardly moved, and a few by 1 eV or more. Those starts moved HSE06's vertical levels by 0.4 eV, and formation energies in both HSE06 and r²SCAN by 0.2, apart from two sites in Si₃N₄. Where we compared them, HSE06's gaps of such cells lay from about 1.5 eV under measured ones (SiO₂ and AlN) to about 1 over (Nb₂O₅), so whether a level near an edge is in a real film's gap isn't settled.", "check_against_measurements": "In HSE06, eleven vertical levels in amorphous oxides were 0.9 eV from measured absorption, photoemission and detrapping energies (root mean square), which misses our bar of 0.6, though an absorption also has the attraction that these leave out. The error in a change was 1.2 eV, against 2.1 for predicting none. HSE06's thermodynamic levels in two silicate glasses failed against redox potentials in melts: under 80% of pairs were in order, and changes were worse than predicting none. A melt compensates each charge and these cells don't, and the errors follow the defect's charge, by about 1 eV for each unit.", "definitions": "A level is the Fermi level at which two relaxed charges are equal in energy, whatever barrier lies between them. A vertical level keeps the atoms of its first charge, and has no attraction between electron and hole. Each method's edges are its own highest filled and lowest empty levels of the same cell with nothing added. They can be tail states, and they and the film's own traps can lie on the miscoordinated atoms that a fast quench leaves. U is the level at which a charge gains an electron less that at which it loses one. It is given only at sites where every carrier is on or beside the defect, and the spin on the Na changes in both steps with no bond between anions made or broken, so its mean needn't be the difference of the mean levels. A carrier counts as spread if under about half of it lies in a sphere of 15 atoms' volume. So small a cell can't hold a shallow, hydrogen-like state. A state with no unpaired electron is spin-restricted. Each method has its own state of each charge, which is the lowest that it found, except that one with a spread carrier has to be 0.7 eV lower to count, and one with a carrier trapped elsewhere 0.5 eV. Charges that weren't tried can be lower, as the film itself can trap further carriers. A bond is any contact within 0.45 Å of the covalent radii's sum that no third atom bridges at over 80°. Formation energies have the Fermi level at the method's own valence edge, and exchange atoms with bcc Na. They leave out what the glass itself gained, where undoing the defect shows a gain. If the Na held all the change, its formal valence would be the charge. An atom's spin or share is that in its Voronoi cell.", "charges_tried": ["+1", "0"], "site": "4 of 6", "place_angstrom": [0.76, 3.45, 9.19], "the_host_cells_atoms_by_number_of_bonds_in_r2scan": {"Al": {"4": 10, "5": 8, "6": 2}, "O": {"2": 2, "3": 54, "4": 13, "5": 1}, "Zr": {"5": 1, "6": 8, "7": 10, "8": 1}}, "structure_before_relaxing_made_from_the_r2scan_host": {"lattice_angstrom": [[10.825, 0.363, -0.146], [0.36, 10.8, 0.11], [-0.147, 0.114, 10.931]], "positions_angstrom": {"Al1": [8.62, 1.6, 8.9], "Al2": [7.58, 10.21, 0.3], "Al3": [9.9, 3.07, 6.56], "Al4": [7.28, 7.01, 9.49], "Al5": [2.55, 7.29, 1.94], "Al6": [4.23, 2.61, 1.33], "Al7": [7.4, 5.77, 1.21], "Al8": [0.47, 0.32, 7.69], "Al9": [0.63, 0.97, 4.49], "Al10": [3.41, 1.1, 4.15], "Al11": [5.43, 6.5, 3.53], "Al12": [4.3, 4.5, 7.26], "Al13": [2.96, 9.18, 3.81], "Al14": [6.0, 3.12, 3.83], "Al15": [-0.04, 1.85, 0.77], "Al16": [7.26, 8.46, 2.86], "Al17": [5.66, 9.37, 5.38], "Al18": [8.4, 4.58, 8.65], "Al19": [2.14, 2.72, 6.81], "Al20": [8.94, 8.15, 7.1], "O21": [10.21, 2.54, 4.97], "O22": [6.53, 9.32, 1.5], "O23": [3.67, 8.76, 9.24], "O24": [0.43, 10.71, 1.55], "O25": [4.21, 10.71, 0.08], "O26": [4.81, 0.51, 8.17], "O27": [4.79, 2.16, 4.75], "O28": [2.15, 1.82, 5.27], "O29": [8.53, 4.0, 7.0], "O30": [3.69, 6.69, 3.3], "O31": [4.61, 6.11, 6.29], "O32": [0.76, 6.1, 5.64], "O33": [2.18, 10.78, 3.63], "O34": [6.29, 4.76, 0.22], "O35": [-0.23, 4.74, 3.29], "O36": [3.4, 4.2, 1.33], "O37": [8.05, 9.9, 3.7], "O38": [4.32, 10.17, 4.61], "O39": [8.63, 4.89, 4.64], "O40": [10.26, 11.22, 3.91], "O41": [4.17, 5.38, 8.77], "O42": [3.5, 7.03, 0.4], "O43": [6.34, 9.62, 10.0], "O44": [1.32, 6.0, 1.52], "O45": [7.97, 8.26, 8.53], "O46": [9.11, 2.29, 1.45], "O47": [7.23, 1.41, 7.67], "O48": [8.36, 7.0, 5.92], "O49": [5.66, 8.69, 7.03], "O50": [9.15, 9.68, 1.04], "O51": [2.59, 8.17, 5.22], "O52": [3.8, 2.76, 7.63], "O53": [1.46, 5.86, 9.66], "O54": [1.82, 1.6, 0.18], "O55": [6.36, 6.85, 2.08], "O56": [3.65, 8.99, 2.11], "O57": [10.57, 7.65, 7.48], "O58": [10.7, 8.15, 10.39], "O59": [1.82, 1.35, 8.07], "O60": [0.53, 3.49, 7.22], "O61": [8.59, 10.71, 9.57], "O62": [8.31, 6.47, 10.85], "O63": [1.35, 8.34, 2.83], "O64": [5.57, 7.18, 9.95], "O65": [4.28, 2.88, 10.47], "O66": [8.04, 4.44, 2.07], "O67": [5.87, 3.84, 6.74], "O68": [10.41, 8.63, 4.76], "O69": [6.79, 1.08, 0.3], "O70": [8.05, 3.19, 9.64], "O71": [8.78, 9.86, 6.69], "O72": [3.44, 1.49, 2.39], "O73": [2.33, 7.25, 7.62], "O74": [7.53, 2.31, 4.31], "O75": [1.0, 10.54, 6.13], "O76": [5.95, 4.93, 4.22], "O77": [0.12, 3.72, 0.63], "O78": [2.59, 4.58, 6.71], "O79": [10.08, 1.5, 10.01], "O80": [9.78, 1.59, 7.48], "O81": [2.48, 4.45, 4.0], "O82": [8.9, 7.62, 2.83], "O83": [6.11, 8.03, 4.27], "O84": [0.55, 2.24, 2.78], "O85": [1.88, 9.37, 0.04], "O86": [9.94, 5.39, 8.88], "O87": [7.17, 5.76, 8.25], "O88": [0.75, 9.53, 8.53], "O89": [5.77, 2.88, 2.13], "O90": [6.55, 10.82, 5.9], "Zr91": [4.49, 7.41, 8.03], "Zr92": [0.79, 5.48, 7.75], "Zr93": [1.76, 7.99, 9.61], "Zr94": [8.18, 0.37, 4.97], "Zr95": [7.35, 2.85, 0.66], "Zr96": [2.52, 10.81, 1.46], "Zr97": [4.41, 5.19, -0.19], "Zr98": [9.41, 3.4, 3.21], "Zr99": [10.46, 10.26, 10.58], "Zr100": [5.48, 1.82, 6.74], "Zr101": [9.79, 6.57, 4.32], "Zr102": [1.53, 4.06, 2.33], "Zr103": [7.21, 5.27, 6.0], "Zr104": [2.76, 5.99, 5.14], "Zr105": [10.26, 9.55, 2.82], "Zr106": [10.56, 6.12, 10.76], "Zr107": [4.77, 8.91, 11.19], "Zr108": [3.39, 1.39, 9.45], "Zr109": [0.95, 8.51, 6.37], "Zr110": [7.04, 10.16, 8.16], "Na111": [0.76, 3.45, 9.19]}}, "gap_in_hse06_ev": 5.17, "gap_in_r2scan_ev": 4.0, "levels": [{"charges": "+1/0", "above_valence_edge_in_hse06_ev": 4.32, "below_conduction_edge_in_hse06_ev": 0.85, "above_valence_edge_in_r2scan_ev": 3.48, "notes_on_hse06": ["Here a carrier lies mainly on the film's atoms beyond the defect's first neighbours at charge 0, in a trap that the film has anyway or that the defect made."]}], "states_in_hse06": [{"charge": "+1", "unpaired_electrons": 0, "lowest_of_the_charges_tried_at_fermi_levels": "below 4.32 eV", "formation_energy_in_r2scan_ev": -4.04, "correction_included_in_hse06_ev": 0.24, "bonds_of_the_added_Na": "O at 2.28, O at 2.30, O at 2.37, O at 2.40, O at 2.44, O at 2.55 Å", "unpaired_electrons_tried_in_either_method": [0], "starts": {"HSE06": 2, "r²SCAN": 8}, "largest_force_ev_per_angstrom": 0.03, "relaxed_positions_of_atoms_that_moved_over_0.15_angstrom": {"Al15": [-0.14, 1.75, 1.05], "O46": [9.01, 2.24, 1.62], "O54": [1.68, 1.66, 0.41], "O79": [9.99, 1.53, 10.19], "O80": [9.9, 1.66, 7.66], "Zr108": [3.59, 1.29, 9.35], "Na111": [0.55, 2.85, 9.58]}}, {"charge": "0", "unpaired_electrons": 1, "carriers": "some trapped elsewhere in the film", "lowest_of_the_charges_tried_at_fermi_levels": "above 4.32 eV", "formation_energy_in_r2scan_ev": -0.56, "bonds_of_the_added_Na": "O at 2.26, O at 2.31, O at 2.37, O at 2.40, O at 2.44, O at 2.57 Å", "atoms_with_most_spin": [{"atom": "Zr91", "spin": 0.26, "from_the_added_atom_angstrom": 6.1, "bonds": "O at 2.08, O at 2.08, O at 2.16, O at 2.16, O at 2.22, O at 2.23 Å"}, {"atom": "Zr93", "spin": 0.22, "from_the_added_atom_angstrom": 5.3, "bonds": "O at 2.07, O at 2.07, O at 2.17, O at 2.20, O at 2.21, O at 2.24, O at 2.31 Å"}, {"atom": "Zr97", "spin": 0.17, "from_the_added_atom_angstrom": 4.5, "bonds": "O at 1.96, O at 2.01, O at 2.11, O at 2.14, O at 2.35, O at 2.67, O at 2.85 Å"}], "other_minima": [{"uncorrected_energy_over_this_in_hse06_ev": 0.11, "unpaired_electrons": 1}], "unpaired_electrons_tried_in_either_method": [1], "starts": {"HSE06": 4, "r²SCAN": 23}, "largest_force_ev_per_angstrom": 0.02, "relaxed_positions_of_atoms_that_moved_over_0.15_angstrom": {"Al15": [-0.17, 1.73, 1.05], "O23": [3.71, 8.91, 9.23], "O26": [4.94, 0.5, 8.06], "O41": [4.28, 5.3, 8.69], "O46": [8.99, 2.25, 1.61], "O52": [3.87, 2.7, 7.51], "O54": [1.64, 1.7, 0.46], "O65": [4.23, 2.75, 10.41], "O79": [10.0, 1.52, 10.19], "O80": [9.91, 1.66, 7.66], "Zr93": [1.92, 7.98, 9.68], "Zr97": [4.31, 5.3, -0.28], "Zr108": [3.61, 1.23, 9.33], "Na111": [0.57, 2.85, 9.6]}}]}